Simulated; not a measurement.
{"material": "amorphous SiO₂/largely crystalline HfO₂ with an oxide layer of 50% Bi and 50% Sc, at 3.6×10¹⁴ cations/cm²", "family": "thinner and thicker dipole layers between amorphous silica and largely crystalline hafnia", "design": {"dopant": "Sc", "codopant": "Bi", "share": 50, "cations": 4}, "added_cations_1e14_per_cm2": {"Bi": 1.81, "Sc": 1.81}, "method": "Learned potentials made this structure. NEP89 quenched the two films, and PET-MAD relaxed them, and then, with every mass set to 25 u, melted the middle of the stack at 5000 K, held it at 3200 K for 4.5 ps, cooled it to 1400 K in 9 ps and then to 100 K, and relaxed it. r²SCAN at 500 eV (PAW, Γ point, dipole correction) then relaxed it for up to 12 steps, towards 0.12 eV/Å. Atoms tagged 0 stayed where the potentials put them, and those tagged 2 moved as one body. The undoped stacks' and crystalline oxides' values were calculated beforehand in the DFT code, with the same PAW files. A threshold shift is the vacuum step of a blank, which is the same stack with a layer of HfO₂, less this stack's. The blank's layer has as many cations as this one. What HSE06 adds to the blank is taken from a blank with eight. No cell was tested for whether bonds still join the silica to the hafnia.", "check_against_measurements": "At this dose the method failed its check. With La, Al and Y, mean shifts from the blank were 0.165 V off, where predicting no shift gives 0.166, though the three came out in the measured order. From the stack with no layer, which wasn't the check's zero, they were 0.05 V off. The measured values were interpolated or scaled from other doses, and the other elements and quantities are unchecked at this one. No measured shift was compared for Bi. Measured with Sc alone, in other stacks: −0.05 V for a whole film of its oxide, with fixed charge taken out (Adachi et al., ECS Transactions 11(4), 157, 2007).", "limits": "There is no silicon channel, gate metal or fixed charge, and the layer was put at the interface by hand. The potentials have no explicit long-range electrostatics. PET-MAD's energies favour large dipoles more than r²SCAN's do, so it probably exaggerates differences between layers. The slab's free faces can set its gap. The melt's height is fixed by an assumed volume for each oxide, which the added thickness mostly repeats.", "note": "This is one small glass. Its step scatters from glass to glass by 0.6 to 1.2 V, depending on the layer, so only the mean of many is a prediction. A state's shares are as the DFT code divides it among the atoms, and another division would give other shares.", "zero_of_the_shifts": "The blank only adds HfO₂ to HfO₂, which should shift nothing, yet its vacuum step lies 0.21 ± 0.05 V from that of the stack with no layer, for an unknown cause. So the zero of these shifts is unsure by about that much, and those from the blank were mostly more negative than the measured ones.", "threshold_shift_of_all_cells_V": {"mean": -0.332, "standard_error": 0.062, "cells": 126, "mean_from_the_stack_with_no_layer": -0.119}, "r2SCAN": {"vacuum_step_hafnia_less_silica_eV": -0.991, "slab_gap_eV": 3.106, "highest_filled_state_shares": {"O": 0.95, "Si": 0.0, "Hf": 0.04, "Bi": 0.01, "Sc": 0.0}, "lowest_empty_state_shares": {"O": 0.39, "Si": 0.01, "Hf": 0.04, "Bi": 0.55, "Sc": 0.01}, "threshold_shift_V": -0.52, "largest_force_left_eV_per_angstrom": 0.536, "dopants": {"Bi": {"effective_coordination_number": 3.29, "oxygen_bond_angstrom": 2.167, "share_of_its_oxygens_on_Si": 0.12, "share_of_its_oxygens_on_Hf": 1.0}, "Sc": {"effective_coordination_number": 4.42, "oxygen_bond_angstrom": 2.061, "share_of_its_oxygens_on_Si": 0.2, "share_of_its_oxygens_on_Hf": 0.9}}, "Si_O_Si_bridges": 42, "oxygens_on_one_Si": 12, "O_O_bonds": 0}, "structure_from_the_learned_potentials": {"cell_angstrom": [10.5, 10.5, 28.0], "elements": "O O O O O O Si O Si Si Si O O O O O Si Si Si O O O O O O Si Si Si O O O Si O O O O Si O O O O Si O O O O Si Si O O Si Si O O Si O O O O O Si Si Si Si O O O Si O O O Si O O Hf O O Hf O Hf O O O Hf O Hf O O O O Hf O Hf Hf Hf Hf O O O O O O Hf O O O Hf O Hf O O O O Hf O O Hf Hf O O O Hf O O Hf O Hf O O O Hf Hf O O O Hf Hf O O O O Hf O O O O O Bi Sc Bi O Sc O O", "tags": "1011100110110100010100100110001000010111100100001000111100111110010101012111221222212211122121112112112221111211222212122112211221112212211122211111111111", "positions_angstrom": [[8.012, 2.716, 9.738], [5.072, 6.774, 6.539], [5.341, 6.418, 10.052], [7.512, 4.664, 11.227], [1.005, 6.656, 9.904], [7.881, 7.636, 6.202], [1.552, 8.604, 6.544], [7.134, 9.967, 12.797], [4.273, 5.211, 9.836], [4.148, 9.952, 6.377], [9.502, 2.803, 13.409], [3.13, 5.584, 10.915], [2.979, 3.093, 6.446], [3.686, 1.042, 10.409], [3.766, 5.393, 8.269], [9.77, 1.144, 8.633], [4.413, 2.364, 6.678], [6.629, 10.405, 11.315], [8.202, 1.289, 9.037], [4.728, 3.684, 10.288], [1.189, 4.68, 8.028], [5.832, 3.13, 6.37], [2.382, 8.216, 11.327], [2.469, 7.542, 7.409], [9.342, 5.638, 5.48], [1.954, 6.642, 11.207], [3.429, 2.732, 14.033], [9.357, 4.074, 5.927], [6.7, 7.83, 8.393], [0.802, 9.751, 7.408], [9.774, 4.764, 9.807], [0.252, 5.694, 8.889], [4.373, 0.968, 5.829], [9.897, 6.681, 7.888], [2.63, 5.498, 5.946], [7.572, 7.289, 10.904], [3.447, 0.871, 8.831], [9.542, 3.032, 11.81], [0.702, 9.923, 10.073], [3.688, 2.668, 12.443], [6.13, 6.15, 12.907], [7.42, 2.819, 6.649], [1.883, 1.278, 8.647], [2.777, 4.213, 14.404], [0.444, 3.66, 5.839], [4.423, 2.023, 8.266], [1.805, 4.212, 6.571], [0.62, 0.262, 8.647], [8.061, 3.249, 13.982], [3.784, 10.035, 7.969], [9.432, 7.019, 6.348], [6.34, 7.835, 6.816], [5.885, 1.387, 11.481], [8.737, 6.101, 12.964], [6.312, 7.722, 9.966], [1.275, 6.183, 12.584], [8.34, 2.939, 5.241], [7.462, 1.465, 7.583], [5.378, 5.233, 15.329], [5.779, 9.132, 10.63], [4.534, 2.249, 11.121], [7.459, 6.082, 11.988], [1.26, 4.394, 15.014], [3.541, 6.37, 6.994], [8.438, 3.956, 7.325], [7.723, 0.157, 10.088], [2.795, 9.296, 5.671], [8.755, 3.818, 10.622], [5.598, 9.187, 6.251], [0.002, 8.62, 12.409], [0.24, 7.899, 5.805], [1.18, 9.335, 11.518], [7.783, 3.223, 20.74], [3.716, 5.042, 19.109], [9.836, 8.54, 16.834], [3.659, 6.692, 17.02], [7.782, 10.224, 20.741], [3.944, 1.47, 21.238], [0.934, 7.755, 17.84], [1.279, 6.718, 22.333], [7.827, 1.472, 22.698], [10.311, 6.72, 20.939], [10.31, 3.22, 20.941], [7.718, 3.14, 18.556], [2.574, 4.969, 22.709], [1.279, 3.218, 22.333], [1.149, 5.034, 18.736], [1.728, 10.454, 12.546], [4.916, 2.426, 14.659], [7.826, 4.971, 22.696], [6.534, 3.218, 22.328], [3.668, 8.336, 19.066], [9.196, 4.97, 21.225], [0.982, 0.402, 14.298], [10.272, 7.029, 13.6], [4.935, 8.387, 17.409], [0.133, 1.469, 22.754], [8.976, 5.026, 19.11], [8.892, 1.467, 19.125], [5.387, 1.468, 22.759], [0.564, 5.888, 15.26], [1.176, 3.836, 16.532], [1.28, 10.218, 22.334], [0.132, 4.97, 22.755], [2.533, 6.722, 20.752], [6.491, 4.84, 18.866], [2.256, 3.285, 18.529], [3.752, 3.331, 17.183], [10.127, 5.028, 17.355], [10.309, 10.219, 20.942], [6.302, 3.258, 16.874], [0.236, 3.651, 14.014], [5.057, 10.219, 20.946], [6.533, 6.718, 22.327], [2.574, 1.472, 22.71], [5.386, 8.468, 22.758], [5.003, 5.006, 17.501], [9.197, 1.469, 21.226], [8.208, 9.896, 16.656], [2.532, 3.224, 20.75], [7.784, 6.723, 20.74], [7.615, 6.719, 18.649], [5.783, 8.39, 15.243], [2.574, 8.471, 22.707], [3.946, 8.469, 21.236], [9.001, 8.562, 18.935], [7.754, 10.312, 18.636], [5.386, 4.969, 22.758], [7.826, 8.47, 22.695], [9.132, 8.21, 14.877], [2.384, 6.72, 18.644], [6.432, 3.614, 14.97], [0.132, 8.468, 22.755], [5.058, 3.219, 20.946], [8.942, 6.669, 17.074], [6.534, 10.218, 22.328], [9.197, 8.469, 21.225], [6.457, 1.355, 18.45], [3.654, 1.506, 19.063], [6.418, 8.729, 18.694], [5.058, 6.718, 20.944], [3.944, 4.968, 21.237], [2.532, 10.225, 20.751], [4.188, 10.234, 16.995], [8.888, 3.573, 17.004], [2.414, 1.668, 14.689], [9.779, 1.266, 13.864], [2.184, 10.431, 18.477], [4.82, 1.61, 17.368], [4.688, 6.871, 14.205], [0.704, 9.712, 15.848], [7.504, 9.337, 14.669], [1.114, 1.725, 18.357], [6.162, 6.708, 17.304]]}, "structure_after_r2SCAN": {"cell_angstrom": [10.5, 10.5, 28.0], "elements": "O O O O O O Si O Si Si Si O O O O O Si Si Si O O O O O O Si Si Si O O O Si O O O O Si O O O O Si O O O O Si Si O O Si Si O O Si O O O O O Si Si Si Si O O O Si O O O Si O O Hf O O Hf O Hf O O O Hf O Hf O O O O Hf O Hf Hf Hf Hf O O O O O O Hf O O O Hf O Hf O O O O Hf O O Hf Hf O O O Hf O O Hf O Hf O O O Hf Hf O O O Hf Hf O O O O Hf O O O O O Bi Sc Bi O Sc O O", "tags": "1011100110110100010100100110001000010111100100001000111100111110010101012111221222212211122121112112112221111211222212122112211221112212211122211111111111", "positions_angstrom": [[8.068, 2.676, 9.821], [5.072, 6.774, 6.539], [5.343, 6.426, 10.061], [7.574, 4.714, 11.2], [1.033, 6.694, 9.847], [7.881, 7.636, 6.202], [1.552, 8.604, 6.544], [7.237, 10.084, 12.609], [4.257, 5.236, 9.833], [4.148, 9.952, 6.377], [9.426, 2.894, 13.492], [3.127, 5.64, 10.908], [2.979, 3.093, 6.446], [3.669, 1.049, 10.413], [3.766, 5.393, 8.269], [9.77, 1.144, 8.633], [4.413, 2.364, 6.678], [6.616, 10.434, 11.181], [8.202, 1.289, 9.037], [4.74, 3.718, 10.23], [1.189, 4.68, 8.028], [5.832, 3.13, 6.37], [2.418, 8.298, 11.309], [2.469, 7.542, 7.409], [9.342, 5.638, 5.48], [1.958, 6.722, 11.172], [3.541, 3.033, 13.951], [9.357, 4.074, 5.927], [6.7, 7.83, 8.393], [0.802, 9.751, 7.408], [9.813, 4.751, 9.811], [0.252, 5.694, 8.889], [4.373, 0.968, 5.829], [9.897, 6.681, 7.888], [2.63, 5.498, 5.946], [7.543, 7.355, 10.907], [3.447, 0.871, 8.831], [9.601, 3.146, 11.897], [0.767, 9.98, 10.054], [3.791, 2.732, 12.389], [6.252, 6.086, 12.974], [7.42, 2.819, 6.649], [1.883, 1.278, 8.647], [2.735, 4.448, 14.156], [0.444, 3.66, 5.839], [4.423, 2.023, 8.266], [1.805, 4.212, 6.571], [0.62, 0.262, 8.647], [8.045, 3.535, 13.989], [3.784, 10.035, 7.969], [9.432, 7.019, 6.348], [6.34, 7.835, 6.816], [5.924, 1.432, 11.315], [8.774, 6.228, 12.963], [6.281, 7.743, 9.952], [1.212, 6.292, 12.515], [8.34, 2.939, 5.241], [7.462, 1.465, 7.583], [5.208, 5.971, 15.194], [5.71, 9.144, 10.602], [4.555, 2.281, 11.044], [7.531, 6.13, 11.956], [1.294, 4.589, 14.92], [3.541, 6.37, 6.994], [8.438, 3.956, 7.325], [7.679, 0.074, 9.934], [2.795, 9.296, 5.671], [8.809, 3.824, 10.651], [5.598, 9.187, 6.251], [-0.069, 8.67, 12.127], [0.24, 7.899, 5.805], [1.209, 9.417, 11.496], [8.095, 4.028, 20.539], [4.011, 5.862, 18.905], [10.056, 9.14, 16.723], [3.891, 7.546, 16.811], [8.094, 11.029, 20.54], [4.256, 2.274, 21.036], [1.064, 7.936, 17.414], [1.591, 7.523, 22.131], [8.138, 2.276, 22.496], [10.623, 7.525, 20.737], [10.622, 4.025, 20.739], [8.026, 3.91, 18.297], [2.885, 5.774, 22.507], [1.591, 4.023, 22.132], [1.48, 5.722, 18.663], [1.653, 10.513, 12.62], [5.046, 3.052, 14.617], [8.138, 5.776, 22.494], [6.845, 4.023, 22.126], [3.936, 9.118, 18.871], [9.508, 5.774, 21.024], [1.019, 0.893, 14.263], [10.265, 7.289, 13.504], [5.235, 9.158, 17.233], [0.445, 2.274, 22.552], [9.275, 5.844, 18.94], [9.153, 2.241, 18.929], [5.699, 2.273, 22.557], [0.532, 6.053, 15.008], [1.457, 4.396, 16.514], [1.591, 11.023, 22.132], [0.444, 5.775, 22.553], [2.845, 7.527, 20.55], [6.78, 5.586, 18.667], [2.548, 3.997, 18.39], [4.037, 4.083, 17.031], [10.49, 5.843, 17.267], [10.621, 11.023, 20.741], [6.593, 4.224, 16.511], [0.324, 3.432, 14.21], [5.369, 11.024, 20.744], [6.845, 7.522, 22.125], [2.886, 2.277, 22.508], [5.698, 9.272, 22.557], [5.267, 5.766, 17.29], [9.508, 2.274, 21.024], [8.489, 10.562, 16.463], [2.843, 4.028, 20.549], [8.096, 7.528, 20.539], [7.833, 7.411, 18.469], [6.124, 9.074, 15.083], [2.886, 9.276, 22.506], [4.258, 9.273, 21.034], [9.39, 9.376, 18.724], [8.05, 11.088, 18.416], [5.698, 5.773, 22.557], [8.137, 9.275, 22.494], [9.459, 8.786, 14.701], [2.694, 7.434, 18.456], [6.43, 4.453, 14.588], [0.444, 9.272, 22.554], [5.369, 4.024, 20.744], [9.075, 7.342, 16.86], [6.845, 11.022, 22.126], [9.509, 9.274, 21.024], [6.809, 2.15, 18.009], [4.002, 2.243, 18.833], [6.736, 9.484, 18.521], [5.37, 7.523, 20.742], [4.256, 5.773, 21.036], [2.843, 11.03, 20.55], [4.529, 10.998, 16.75], [9.27, 4.333, 16.878], [2.669, 1.9, 14.682], [9.512, 1.288, 13.873], [2.531, 11.21, 18.302], [5.124, 2.394, 17.005], [4.975, 7.662, 14.046], [0.978, 10.321, 15.838], [7.94, 10.058, 14.488], [1.388, 2.434, 18.424], [6.389, 7.459, 17.113]]}, "run_times": ["melt and quench of 2 cells with the learned potential PET-MAD, 64 runs (154 atoms): 2,175 to 4,203 s each on 4 vCPUs (AMD EPYC, Intel Xeon).", "r²SCAN relaxation, 128 runs (154 atoms): 75 to 1,168 s each on 16 vCPUs (AMD EPYC, Intel Xeon).", "HSE06 single point, 4 runs (154 atoms): 345 to 671 s each on 16 vCPUs (AMD EPYC, Intel Xeon)."]}